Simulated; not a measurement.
{"formula": "NiRh5Ga4", "space_group": "P4/mmm", "property": "orbital make-up of the electronic states", "method": {"name": "r²SCAN, with Löwdin's projections of the states", "program": "our DFT code", "known_error": "In our tests on 61 crystals, our DFT code and VASP agreed within 0.05 eV on a centre and 1 point on a share nine times in ten, but another choice of orbitals often changes a share by 10 to 60% of itself, and typically moves a centre by 0.1 eV, or by 0.3 for an early metal's d and 0.7 for a metal's p."}, "notes": ["Our DFT code projects the states on free atoms' orbitals, made orthogonal by Löwdin's method, and our own script averages over energy, so counts and shares are approximate.", "A shell's centre is the mean energy of the middle 80% of its filled states, over all its element's atoms, and its marks are the means around their 10% and 90% points. Its count includes its share of the bonds, so a formally empty shell has one too.", "Energies are from the Fermi level, and states are counted down to −12 eV, or −17 for Ga 4s and Ga 4p. A shell may have gaps between its marks, so its centre is a mean and needn't be a level. Weight in a distant band can pull a mark far out, and the centre too.", "Densities of states are of both spins, and are converged to about 5%, except beside narrow peaks and in dips. Those at the Fermi level are averaged over about 0.1 eV, so beside a steep edge they take in its tail.", "The rest of the states lies in shells that aren't named, such as most elements' outer s, or in no orbital, as between the atoms. Most metals' empty p shells aren't projected on, so their neighbours' counts and shares take in part of that weight.", "The remaining notes are on the crystal's structure and ground state.", "r²SCAN can give a metal moments that are too large, or that the real one lacks, and can choose the wrong order."], "caution": "The crystal's structure or ground state is in some doubt; see the notes after the results.", "values": {"filled_shells": {"Ni 3d": {"electrons_per_atom": 8.6, "centre_eV": -2.22, "lower_mark_eV": -4.3, "upper_mark_eV": -0.7}, "Rh 4d": {"electrons_per_atom": 8.4, "centre_eV": -3.05, "lower_mark_eV": -5.5, "upper_mark_eV": -1.2}, "Ga 4s": {"electrons_per_atom": 1.0, "centre_eV": -8.13, "lower_mark_eV": -10.2, "upper_mark_eV": -4.7}, "Ga 4p": {"electrons_per_atom": 2.1, "centre_eV": -4.76, "lower_mark_eV": -8.6, "upper_mark_eV": -1.7}}, "states_at_the_fermi_level_per_eV_per_atom": 0.37, "mean_states_per_eV_per_atom_in_ranges_from_the_fermi_level": {"−1.5 to 0 eV": 0.66, "−0.3 to 0 eV": 0.32, "0 to 0.3 eV": 0.49, "0 to 1.5 eV": 0.48}, "shares_at_the_fermi_level_percent": {"Rh 4d": 55, "Ni 3d": 28, "Ga 4p": 10, "Ga 4s": 4, "the rest": 4}, "states_at_the_fermi_level_per_eV_per_atom_of_its_element": {"Ni 3d": 1.05, "Rh 4d": 0.41, "Ga 4s": 0.034, "Ga 4p": 0.09}}, "structure": {"cell": {"a": 2.997, "c": 14.822}, "sites": [["Ni", "1a", 0, 0, 0], ["Rh", "1d", 0.5, 0.5, 0.5], ["Rh", "2h", 0.5, 0.5, 0.0981], ["Rh", "2h", 0.5, 0.5, 0.2992], ["Ga", "2g", 0, 0, 0.1928], ["Ga", "2g", 0, 0, 0.3979]], "relaxed_in": "r²SCAN", "starting_structure": "a calculated one from the Alexandria database"}, "ground_state": {"method": "r²SCAN", "program": "our DFT code", "energy_above_hull_meV_per_atom": 38, "magnetic_order": "ferromagnetic", "kind_of_order_is_decided_in_this_method": false}, "notes_on_the_results": {"notes": ["Within 1.5 eV of the Fermi level the density of states, per eV and atom and averaged over about 0.1 eV, is highest (1.08) at −1.30 eV. Within 1.5 eV of the Fermi level it is lowest (0.31) at −0.15 eV.", "The remaining notes are on the crystal's structure and ground state.", "The magnetic order is undecided, since the lowest states are too close to rank with confidence."]}, "run_times": {"this_property": ["Our DFT code, r²SCAN single point with density of states (10 atoms, 432 k-points, 2,420-point k-mesh for the density of states, spin-polarised): 46 s on 16 vCPUs (AMD EPYC)."]}}